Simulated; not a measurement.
{"formula": "Dy2ZnS4", "space_group": "Pnma", "property": "point defect", "of": {"defect": "Zn on Dy's site", "site": ["Dy", "4a", 0, 0, 0]}, "method": {"name": "HSE06 supercell at one k-point, with the atoms held where r²SCAN left them after a search in PBEsol, and corrected for its size", "program": "VASP 6.6.1, with our DFT code for the band gap and the permittivities, and pydefect 0.10.1 for the correction", "known_error": "This sort of defect wasn't checked systematically, but donors' levels deeper than 0.1 eV were 0.3 eV from measured ones on average, and anion vacancies' 0.5 eV; it binds localised holes less deeply than our study in r²SCAN, by up to 2 eV in the widest gaps."}, "notes": ["The remaining notes are on the crystal's structure and ground state.", "Dy is calculated as trivalent, with its 4f electrons held in the core, so their moment and levels are left out. Its PAW file is pslibrary's, regenerated with an added f projector that was set by agreement with VASP.", "The gap in r²SCAN is usually too narrow, but the 4f levels that are left out, above all Pr's and Tb's, can really lie inside a wide gap, and make the real one narrower still."], "caution": "Some of these results are doubtful; see the notes after them.", "structure": {"cell": {"a": 13.49, "b": 7.879, "c": 6.301}, "sites": [["Dy", "4a", 0, 0, 0], ["Dy", "4c", 0.2336, 0.25, 0.4939], ["Zn", "4c", 0.4081, 0.25, 0.911], ["S", "4c", 0.069, 0.25, 0.7419], ["S", "4c", 0.4098, 0.25, 0.2731], ["S", "8d", 0.1681, 0.5154, 0.2454]], "relaxed_in": "r²SCAN", "starting_structure": "a calculated one from the Materials Project"}, "values": {"stable_charges": null, "transition_levels": null}, "ground_state": {"method": "r²SCAN", "program": "our DFT code", "energy_above_hull_meV_per_atom": 19, "magnetic_order_without_4f_moments": "none"}, "notes_on_the_results": {"notes": ["Charges from +3 to −1 were calculated, in a supercell of 56 atoms whose images lie 10.1 Å apart. There, at one mean-value k-point, away from Γ, VASP relaxed 19 defect structures with PBEsol, and then, with r²SCAN, the best at each charge that the defect held. A relaxation stops, often at its first step in the second functional, once it is predicted to gain under 4 meV more in the first or 8 meV in the second, and that gain is counted. One that runs out of steps may have up to 50 meV left. The size correction (after Kumagai and Oba) uses a static permittivity of 12.2 to 14.8 by axis. Of two sites it is on the one that is lowest at a charge of −1, by 0.23 eV in PBEsol. Its other charges were started only there, and on another site its levels may differ.", "VASP then ran HSE06 on six of the defect's structures and on the perfect cell, with the atoms held. Those are the states that were stable in r²SCAN or might become so, and the hybrid hasn't tested any other charge. The valence-band top is the perfect cell's highest level, moved by r²SCAN's step from its k-point to the true top, and the gap of 3.3 eV is HSE06's by our DFT code. The 4f electrons of Dy are held in the core, so any band edge, level or trapping that they would bring is left out.", "Its levels in HSE06 aren't settled, since not every run finished soundly.", "Counting from the valence-band top, the study from r²SCAN's energies, in the same gap, has (+3/0) at 0.55 eV; (0/−1) at 0.68 eV. That study's energy at a charge of 0 isn't plain r²SCAN's, whose self-interaction tends to spread a carrier. The trapped hole's energy is taken from its orbital, as calculated in the same structure without that carrier.", "These further numbers aren't settled. By HSE06's own states, at +3, +2, +1, 0 and −1, the metastable (0/−1) lies 0.41 eV above the valence-band top, and (+3/−1) lies 0.68 eV above the valence-band top.", "The remaining notes are on the crystal's structure and ground state.", "Learned potentials relaxed some other structures of this formula and put them higher, and DFT didn't calculate them, so one may still be lower."]}, "run_times": {"this_property": ["Our DFT code, r²SCAN single point (28 atoms, 18 k-points): 33 s on 4 vCPUs (Intel Xeon).", "Our DFT code, HSE06 single point (28 atoms, 18 k-points): 2.7 min on 32 vCPUs (Intel Xeon).", "Our DFT code, r²SCAN single point with band energies (28 atoms, 32 k-points, bands at 4 k-points): 10 s on 16 vCPUs (AMD EPYC).", "Our DFT code, r²SCAN DFPT Γ-point phonons, permittivity and Born charges with their ground state (28 atoms, 24 k-points, 192-point k-mesh for the field's response in a reduced basis): 13 min on 16 vCPUs (AMD EPYC).", "pydefect, finite-size charge corrections, 32 runs: 2 to 5 s each on 4 vCPUs (AMD EPYC), summing to 93 s.", "Its runs, timed or not, include those on the perfect crystal, and the semilocal search for the defect's structures."]}}